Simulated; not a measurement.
{"series": "On BaF₂(111), one Ba atom takes one acac after another", "what_changes": "their number", "about": "These values are gathered from the members' own records, and the series may have further members that aren't given here. A pair of members is compared in the methods that have both. The methods disagree on it if two put it in opposite orders, each by more than any stated margin, and it's otherwise too close to tell if one is within that margin. Signs are counted likewise. A percentage is null where the mean size is within the margin. Agreement between methods doesn't show that they're right.", "quantities": [{"quantity": "the energy to take up the last ligand from its acid, in eV", "methods_and_checks": ["A model of a step in thermal atomic layer etching. Materials and reagents are varied systematically, so this pair needn't be a known or workable etch. Each value is the energy of its equation's right side less the left, so a large positive one is a very unfavourable step. What isn't in square brackets is a gas. Each gas is the one written molecule, though some would condense or form dimers, as those of Al and Ga do strongly. Plane-wave PAW DFT, with no zero-point terms. Learned potentials proposed the structures, r²SCAN+rVV10 converged them, and any other method is a single point on those. RPBE has no dispersion term, so can put a state that dispersion binds, as it does a large adsorbed molecule, far too high. This sort missed our check against the temperatures at which chlorosilanes and TiCl₄ begin to etch fluoride powders, which tests only an order. Over 17 cases, the energy of an atom's whole removal from one flat face in r²SCAN+rVV10 put 28 of 38 like pairs (74%) in the measured order, where the mark was 75% and chance gives 50%. Those cases rest on seven slabs, and no other ligand or sort of surface was tested. With two or more ligands on the atom, one search alone can miss a far lower form. "], "members": [{"member": "1", "note": "[surface] + Hacac → [Ba with 1 acac] + HF. acac is acetylacetonate.", "r²SCAN+rVV10": 0.26, "HSE06-D3(BJ)": 0.19, "rev-vdW-DF2": 0.39, "RPBE": 1.04, "ωB97M-V": 0.16}, {"member": "2", "note": "[Ba with 1 acac] + Hacac → [Ba with 2 acac] + HF. acac is acetylacetonate.", "r²SCAN+rVV10": 0.14, "HSE06-D3(BJ)": 0.09, "rev-vdW-DF2": 0.26, "RPBE": 1.13, "ωB97M-V": 0.02}], "agreement": {"margin": 0.03, "all methods but RPBE": {"on_each_member's_sign": {"agree": 1, "disagree": 0, "too_close_to_tell": 1}, "on_each_pair's_order": {"agree": 1, "disagree": 0}}, "all methods": {"on_each_member's_sign": {"agree": 1, "disagree": 0, "too_close_to_tell": 1}, "on_each_pair's_order": {"agree": 0, "disagree": 1}}, "HSE06-D3(BJ) against r²SCAN+rVV10": {"on_each_member's_sign": {"agree": 2, "disagree": 0}, "on_each_pair's_order": {"agree": 1, "disagree": 0}, "mean_difference": -0.06, "mean_absolute_difference_as_percent_of_the_mean_size": 30.0, "mean_absolute_difference_in_changes_between_members_as_percent_of_their_mean_size": 16.7}, "rev-vdW-DF2 against r²SCAN+rVV10": {"on_each_member's_sign": {"agree": 2, "disagree": 0}, "on_each_pair's_order": {"agree": 1, "disagree": 0}, "mean_difference": 0.125, "mean_absolute_difference_as_percent_of_the_mean_size": 62.5, "mean_absolute_difference_in_changes_between_members_as_percent_of_their_mean_size": 8.3}, "ωB97M-V against r²SCAN+rVV10": {"on_each_member's_sign": {"agree": 1, "disagree": 0, "too_close_to_tell": 1}, "on_each_pair's_order": {"agree": 1, "disagree": 0}, "mean_difference": -0.11, "mean_absolute_difference_as_percent_of_the_mean_size": 55.0, "mean_absolute_difference_in_changes_between_members_as_percent_of_their_mean_size": 16.7}, "RPBE against r²SCAN+rVV10": {"on_each_member's_sign": {"agree": 2, "disagree": 0}, "on_each_pair's_order": {"agree": 0, "disagree": 1}, "mean_difference": 0.885, "mean_absolute_difference_as_percent_of_the_mean_size": 442.5, "mean_absolute_difference_in_changes_between_members_as_percent_of_their_mean_size": 175.0}}}, {"quantity": "the energy for the atom to leave with its ligands, in eV", "methods_and_checks": ["A model of a step in thermal atomic layer etching. Materials and reagents are varied systematically, so this pair needn't be a known or workable etch. Each value is the energy of its equation's right side less the left, so a large positive one is a very unfavourable step. What isn't in square brackets is a gas. Each gas is the one written molecule, though some would condense or form dimers, as those of Al and Ga do strongly. Plane-wave PAW DFT, with no zero-point terms. Learned potentials proposed the structures, r²SCAN+rVV10 converged them, and any other method is a single point on those. RPBE has no dispersion term, so can put a state that dispersion binds, as it does a large adsorbed molecule, far too high. This sort missed our check against the temperatures at which chlorosilanes and TiCl₄ begin to etch fluoride powders, which tests only an order. Over 17 cases, the energy of an atom's whole removal from one flat face in r²SCAN+rVV10 put 28 of 38 like pairs (74%) in the measured order, where the mark was 75% and chance gives 50%. Those cases rest on seven slabs, and no other ligand or sort of surface was tested. With two or more ligands on the atom, one search alone can miss a far lower form. "], "members": [{"member": "1", "note": "[Ba with 1 acac] → [vacancy] + BaF(acac).", "r²SCAN+rVV10": 5.47, "HSE06-D3(BJ)": 5.36, "rev-vdW-DF2": 4.91, "RPBE": 3.12, "ωB97M-V": 5.66}, {"member": "2", "note": "[Ba with 2 acac] → [vacancy] + Ba(acac)₂.", "r²SCAN+rVV10": 5.14, "HSE06-D3(BJ)": 5.02, "rev-vdW-DF2": 4.53, "RPBE": 1.93, "ωB97M-V": 5.31}], "agreement": {"margin": 0.03, "all methods but RPBE": {"on_each_member's_sign": {"agree": 2, "disagree": 0}, "on_each_pair's_order": {"agree": 1, "disagree": 0}}, "all methods": {"on_each_member's_sign": {"agree": 2, "disagree": 0}, "on_each_pair's_order": {"agree": 1, "disagree": 0}}, "HSE06-D3(BJ) against r²SCAN+rVV10": {"on_each_member's_sign": {"agree": 2, "disagree": 0}, "on_each_pair's_order": {"agree": 1, "disagree": 0}, "mean_difference": -0.115, "mean_absolute_difference_as_percent_of_the_mean_size": 2.2, "mean_absolute_difference_in_changes_between_members_as_percent_of_their_mean_size": 3.0}, "rev-vdW-DF2 against r²SCAN+rVV10": {"on_each_member's_sign": {"agree": 2, "disagree": 0}, "on_each_pair's_order": {"agree": 1, "disagree": 0}, "mean_difference": -0.585, "mean_absolute_difference_as_percent_of_the_mean_size": 11.0, "mean_absolute_difference_in_changes_between_members_as_percent_of_their_mean_size": 15.2}, "ωB97M-V against r²SCAN+rVV10": {"on_each_member's_sign": {"agree": 2, "disagree": 0}, "on_each_pair's_order": {"agree": 1, "disagree": 0}, "mean_difference": 0.18, "mean_absolute_difference_as_percent_of_the_mean_size": 3.4, "mean_absolute_difference_in_changes_between_members_as_percent_of_their_mean_size": 6.1}, "RPBE against r²SCAN+rVV10": {"on_each_member's_sign": {"agree": 2, "disagree": 0}, "on_each_pair's_order": {"agree": 1, "disagree": 0}, "mean_difference": -2.78, "mean_absolute_difference_as_percent_of_the_mean_size": 52.4, "mean_absolute_difference_in_changes_between_members_as_percent_of_their_mean_size": 260.6}}}, {"quantity": "the energy of the whole removal from this site, in eV", "methods_and_checks": ["A model of a step in thermal atomic layer etching. Materials and reagents are varied systematically, so this pair needn't be a known or workable etch. Each value is the energy of its equation's right side less the left, so a large positive one is a very unfavourable step. What isn't in square brackets is a gas. Each gas is the one written molecule, though some would condense or form dimers, as those of Al and Ga do strongly. Plane-wave PAW DFT, with no zero-point terms. Learned potentials proposed the structures, r²SCAN+rVV10 converged them, and any other method is a single point on those. RPBE has no dispersion term, so can put a state that dispersion binds, as it does a large adsorbed molecule, far too high. This sort missed our check against the temperatures at which chlorosilanes and TiCl₄ begin to etch fluoride powders, which tests only an order. Over 17 cases, the energy of an atom's whole removal from one flat face in r²SCAN+rVV10 put 28 of 38 like pairs (74%) in the measured order, where the mark was 75% and chance gives 50%. Those cases rest on seven slabs, and no other ligand or sort of surface was tested. With two or more ligands on the atom, one search alone can miss a far lower form. "], "members": [{"member": "1", "note": "[surface] + Hacac → [vacancy] + BaF(acac) + HF.", "r²SCAN+rVV10": 5.72, "HSE06-D3(BJ)": 5.56, "rev-vdW-DF2": 5.29, "RPBE": 4.16, "ωB97M-V": 5.82}, {"member": "2", "note": "[surface] + 2 Hacac → [vacancy] + Ba(acac)₂ + 2 HF.", "r²SCAN+rVV10": 5.53, "HSE06-D3(BJ)": 5.3, "rev-vdW-DF2": 5.18, "RPBE": 4.09, "ωB97M-V": 5.5}], "agreement": {"margin": 0.03, "all methods but RPBE": {"on_each_member's_sign": {"agree": 2, "disagree": 0}, "on_each_pair's_order": {"agree": 1, "disagree": 0}}, "all methods": {"on_each_member's_sign": {"agree": 2, "disagree": 0}, "on_each_pair's_order": {"agree": 1, "disagree": 0}}, "HSE06-D3(BJ) against r²SCAN+rVV10": {"on_each_member's_sign": {"agree": 2, "disagree": 0}, "on_each_pair's_order": {"agree": 1, "disagree": 0}, "mean_difference": -0.195, "mean_absolute_difference_as_percent_of_the_mean_size": 3.5, "mean_absolute_difference_in_changes_between_members_as_percent_of_their_mean_size": 36.8}, "rev-vdW-DF2 against r²SCAN+rVV10": {"on_each_member's_sign": {"agree": 2, "disagree": 0}, "on_each_pair's_order": {"agree": 1, "disagree": 0}, "mean_difference": -0.39, "mean_absolute_difference_as_percent_of_the_mean_size": 6.9, "mean_absolute_difference_in_changes_between_members_as_percent_of_their_mean_size": 42.1}, "ωB97M-V against r²SCAN+rVV10": {"on_each_member's_sign": {"agree": 2, "disagree": 0}, "on_each_pair's_order": {"agree": 1, "disagree": 0}, "mean_difference": 0.035, "mean_absolute_difference_as_percent_of_the_mean_size": 1.2, "mean_absolute_difference_in_changes_between_members_as_percent_of_their_mean_size": 68.4}, "RPBE against r²SCAN+rVV10": {"on_each_member's_sign": {"agree": 2, "disagree": 0}, "on_each_pair's_order": {"agree": 1, "disagree": 0}, "mean_difference": -1.5, "mean_absolute_difference_as_percent_of_the_mean_size": 26.7, "mean_absolute_difference_in_changes_between_members_as_percent_of_their_mean_size": 63.2}}}, {"quantity": "the energy of the whole removal from the bulk crystal, in eV", "methods_and_checks": ["A model of a step in thermal atomic layer etching. Materials and reagents are varied systematically, so this pair needn't be a known or workable etch. Each value is the energy of its equation's right side less the left, so a large positive one is a very unfavourable step. What isn't in square brackets is a gas. Each gas is the one written molecule, though some would condense or form dimers, as those of Al and Ga do strongly. Plane-wave PAW DFT, with no zero-point terms. Learned potentials proposed the structures, r²SCAN+rVV10 converged them, and any other method is a single point on those. RPBE has no dispersion term, so can put a state that dispersion binds, as it does a large adsorbed molecule, far too high. This sort missed our check against the temperatures at which chlorosilanes and TiCl₄ begin to etch fluoride powders, which tests only an order. Over 17 cases, the energy of an atom's whole removal from one flat face in r²SCAN+rVV10 put 28 of 38 like pairs (74%) in the measured order, where the mark was 75% and chance gives 50%. Those cases rest on seven slabs, and no other ligand or sort of surface was tested. With two or more ligands on the atom, one search alone can miss a far lower form. "], "members": [{"member": "1", "note": "[Ba's share of the crystal] + Hacac → BaF(acac) + HF.", "r²SCAN+rVV10": 3.78, "HSE06-D3(BJ)": 3.71, "rev-vdW-DF2": 3.48, "RPBE": 2.65, "ωB97M-V": 3.77}, {"member": "2", "note": "[Ba's share of the crystal] + 2 Hacac → Ba(acac)₂ + 2 HF.", "r²SCAN+rVV10": 3.59, "HSE06-D3(BJ)": 3.45, "rev-vdW-DF2": 3.37, "RPBE": 2.58, "ωB97M-V": 3.45}], "agreement": {"margin": 0.03, "all methods but RPBE": {"on_each_member's_sign": {"agree": 2, "disagree": 0}, "on_each_pair's_order": {"agree": 1, "disagree": 0}}, "all methods": {"on_each_member's_sign": {"agree": 2, "disagree": 0}, "on_each_pair's_order": {"agree": 1, "disagree": 0}}, "HSE06-D3(BJ) against r²SCAN+rVV10": {"on_each_member's_sign": {"agree": 2, "disagree": 0}, "on_each_pair's_order": {"agree": 1, "disagree": 0}, "mean_difference": -0.105, "mean_absolute_difference_as_percent_of_the_mean_size": 2.8, "mean_absolute_difference_in_changes_between_members_as_percent_of_their_mean_size": 36.8}, "rev-vdW-DF2 against r²SCAN+rVV10": {"on_each_member's_sign": {"agree": 2, "disagree": 0}, "on_each_pair's_order": {"agree": 1, "disagree": 0}, "mean_difference": -0.26, "mean_absolute_difference_as_percent_of_the_mean_size": 7.1, "mean_absolute_difference_in_changes_between_members_as_percent_of_their_mean_size": 42.1}, "ωB97M-V against r²SCAN+rVV10": {"on_each_member's_sign": {"agree": 2, "disagree": 0}, "on_each_pair's_order": {"agree": 1, "disagree": 0}, "mean_difference": -0.075, "mean_absolute_difference_as_percent_of_the_mean_size": 2.0, "mean_absolute_difference_in_changes_between_members_as_percent_of_their_mean_size": 68.4}, "RPBE against r²SCAN+rVV10": {"on_each_member's_sign": {"agree": 2, "disagree": 0}, "on_each_pair's_order": {"agree": 1, "disagree": 0}, "mean_difference": -1.07, "mean_absolute_difference_as_percent_of_the_mean_size": 29.0, "mean_absolute_difference_in_changes_between_members_as_percent_of_their_mean_size": 63.2}}}, {"quantity": "the energy to take up the last ligand from another reagent, in eV", "methods_and_checks": ["A model of a step in thermal atomic layer etching. Materials and reagents are varied systematically, so this pair needn't be a known or workable etch. Each value is the energy of its equation's right side less the left, so a large positive one is a very unfavourable step. What isn't in square brackets is a gas. Each gas is the one written molecule, though some would condense or form dimers, as those of Al and Ga do strongly. Plane-wave PAW DFT, with no zero-point terms. Learned potentials proposed the structures, r²SCAN+rVV10 converged them, and any other method is a single point on those. RPBE has no dispersion term, so can put a state that dispersion binds, as it does a large adsorbed molecule, far too high. This sort missed our check against the temperatures at which chlorosilanes and TiCl₄ begin to etch fluoride powders, which tests only an order. Over 17 cases, the energy of an atom's whole removal from one flat face in r²SCAN+rVV10 put 28 of 38 like pairs (74%) in the measured order, where the mark was 75% and chance gives 50%. Those cases rest on seven slabs, and no other ligand or sort of surface was tested. With two or more ligands on the atom, one search alone can miss a far lower form. "], "members": [{"member": "1", "note": "[surface] + Sn(acac)₂ → [Ba with 1 acac] + SnF(acac).", "r²SCAN+rVV10": 0.03, "HSE06-D3(BJ)": -0.04, "rev-vdW-DF2": 0.12, "RPBE": 0.47, "ωB97M-V": 0.01}, {"member": "2", "note": "[Ba with 1 acac] + Sn(acac)₂ → [Ba with 2 acac] + SnF(acac).", "r²SCAN+rVV10": -0.09, "HSE06-D3(BJ)": -0.14, "rev-vdW-DF2": 0.0, "RPBE": 0.56, "ωB97M-V": -0.12}], "agreement": {"margin": 0.03, "all methods but RPBE": {"on_each_member's_sign": {"agree": 0, "disagree": 1, "too_close_to_tell": 1}, "on_each_pair's_order": {"agree": 1, "disagree": 0}}, "all methods": {"on_each_member's_sign": {"agree": 0, "disagree": 2}, "on_each_pair's_order": {"agree": 0, "disagree": 1}}, "HSE06-D3(BJ) against r²SCAN+rVV10": {"on_each_member's_sign": {"agree": 1, "disagree": 0, "too_close_to_tell": 1}, "on_each_pair's_order": {"agree": 1, "disagree": 0}, "mean_difference": -0.06, "mean_absolute_difference_as_percent_of_the_mean_size": 100.0, "mean_absolute_difference_in_changes_between_members_as_percent_of_their_mean_size": 16.7}, "rev-vdW-DF2 against r²SCAN+rVV10": {"on_each_member's_sign": {"agree": 0, "disagree": 0, "too_close_to_tell": 2}, "on_each_pair's_order": {"agree": 1, "disagree": 0}, "mean_difference": 0.09, "mean_absolute_difference_as_percent_of_the_mean_size": 150.0, "mean_absolute_difference_in_changes_between_members_as_percent_of_their_mean_size": 0.0}, "ωB97M-V against r²SCAN+rVV10": {"on_each_member's_sign": {"agree": 1, "disagree": 0, "too_close_to_tell": 1}, "on_each_pair's_order": {"agree": 1, "disagree": 0}, "mean_difference": -0.025, "mean_absolute_difference_as_percent_of_the_mean_size": 41.7, "mean_absolute_difference_in_changes_between_members_as_percent_of_their_mean_size": 8.3}, "RPBE against r²SCAN+rVV10": {"on_each_member's_sign": {"agree": 0, "disagree": 1, "too_close_to_tell": 1}, "on_each_pair's_order": {"agree": 0, "disagree": 1}, "mean_difference": 0.545, "mean_absolute_difference_as_percent_of_the_mean_size": 908.3, "mean_absolute_difference_in_changes_between_members_as_percent_of_their_mean_size": 175.0}}}, {"quantity": "the energy of the whole removal from this site by that reagent, in eV", "methods_and_checks": ["A model of a step in thermal atomic layer etching. Materials and reagents are varied systematically, so this pair needn't be a known or workable etch. Each value is the energy of its equation's right side less the left, so a large positive one is a very unfavourable step. What isn't in square brackets is a gas. Each gas is the one written molecule, though some would condense or form dimers, as those of Al and Ga do strongly. Plane-wave PAW DFT, with no zero-point terms. Learned potentials proposed the structures, r²SCAN+rVV10 converged them, and any other method is a single point on those. RPBE has no dispersion term, so can put a state that dispersion binds, as it does a large adsorbed molecule, far too high. This sort missed our check against the temperatures at which chlorosilanes and TiCl₄ begin to etch fluoride powders, which tests only an order. Over 17 cases, the energy of an atom's whole removal from one flat face in r²SCAN+rVV10 put 28 of 38 like pairs (74%) in the measured order, where the mark was 75% and chance gives 50%. Those cases rest on seven slabs, and no other ligand or sort of surface was tested. With two or more ligands on the atom, one search alone can miss a far lower form. "], "members": [{"member": "1", "note": "[surface] + Sn(acac)₂ → [vacancy] + BaF(acac) + SnF(acac).", "r²SCAN+rVV10": 5.5, "HSE06-D3(BJ)": 5.33, "rev-vdW-DF2": 5.03, "RPBE": 3.59, "ωB97M-V": 5.67}, {"member": "2", "note": "[surface] + 2 Sn(acac)₂ → [vacancy] + Ba(acac)₂ + 2 SnF(acac).", "r²SCAN+rVV10": 5.08, "HSE06-D3(BJ)": 4.84, "rev-vdW-DF2": 4.66, "RPBE": 2.96, "ωB97M-V": 5.2}], "agreement": {"margin": 0.03, "all methods but RPBE": {"on_each_member's_sign": {"agree": 2, "disagree": 0}, "on_each_pair's_order": {"agree": 1, "disagree": 0}}, "all methods": {"on_each_member's_sign": {"agree": 2, "disagree": 0}, "on_each_pair's_order": {"agree": 1, "disagree": 0}}, "HSE06-D3(BJ) against r²SCAN+rVV10": {"on_each_member's_sign": {"agree": 2, "disagree": 0}, "on_each_pair's_order": {"agree": 1, "disagree": 0}, "mean_difference": -0.205, "mean_absolute_difference_as_percent_of_the_mean_size": 3.9, "mean_absolute_difference_in_changes_between_members_as_percent_of_their_mean_size": 16.7}, "rev-vdW-DF2 against r²SCAN+rVV10": {"on_each_member's_sign": {"agree": 2, "disagree": 0}, "on_each_pair's_order": {"agree": 1, "disagree": 0}, "mean_difference": -0.445, "mean_absolute_difference_as_percent_of_the_mean_size": 8.4, "mean_absolute_difference_in_changes_between_members_as_percent_of_their_mean_size": 11.9}, "ωB97M-V against r²SCAN+rVV10": {"on_each_member's_sign": {"agree": 2, "disagree": 0}, "on_each_pair's_order": {"agree": 1, "disagree": 0}, "mean_difference": 0.145, "mean_absolute_difference_as_percent_of_the_mean_size": 2.7, "mean_absolute_difference_in_changes_between_members_as_percent_of_their_mean_size": 11.9}, "RPBE against r²SCAN+rVV10": {"on_each_member's_sign": {"agree": 2, "disagree": 0}, "on_each_pair's_order": {"agree": 1, "disagree": 0}, "mean_difference": -2.02, "mean_absolute_difference_as_percent_of_the_mean_size": 38.1, "mean_absolute_difference_in_changes_between_members_as_percent_of_their_mean_size": 50.0}}}]}